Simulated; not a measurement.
{"formula": "InAlAs2", "space_group": "P-4m2", "property": "surface energy and band edges", "of": {"face": "(1 0 0)", "terminations": ["InAs, with AlAs at 2.07 Å beneath it as cut", "AlAs, with InAs at 2.07 Å beneath it as cut"]}, "method": {"name": "r²SCAN+rVV10 on a slab, with HSE06 for the band edges that are marked so", "program": "dft", "known_error": "In our tests on ten faces, ionisation energies were on average 0.4 eV off in HSE06 and 0.8 in r²SCAN, and up to 1.1 and 1.7 too low (MgO), and seven faces' affinities 0.3 and 0.4 eV off on average, and up to 0.9 and 1.2; the surface energy is untested."}, "notes": ["The band edges are the crystal's own, and leave out the face's states in the gap, which either side may hold.", "The cut breaks 4.1 Al–As (2.47 Å) and 4.1 In–As (2.61 Å) bonds per nm², for the two new faces together.", "The slab's two sides differ, so its energy and stress are their means, and any pair of numbers is in the order of the terminations.", "The slab is bare and stoichiometric. A learned potential (PET-OMat) chose its cut and starting positions, from which r²SCAN+rVV10 relaxed it, with its middle held. A reconstruction may have been missed.", "The remaining notes are on the crystal's structure and ground state.", "The gap in r²SCAN+rVV10 is typically 20 to 30% too narrow, by our tests."], "caution": "The crystal's structure or ground state is in some doubt; see the notes after the results.", "structure": {"cell": {"a": 4.144, "c": 5.875}, "sites": [["In", "1a", 0, 0, 0], ["Al", "1c", 0.5, 0.5, 0.5], ["As", "2g", 0, 0.5, 0.2714]], "relaxed_in": "r²SCAN+rVV10", "starting_structure": "a calculated one, made by putting other elements into a structure from the Materials Project or the Crystallography Open Database and relaxing it with the learned potential PET-OMat", "slab": {"atoms": 24, "thickness_A": 24.9, "surface_cell": {"a": 4.14, "b": 5.87, "gamma": 90.0}}}, "values": {"mean_surface_energy_J_per_m2": 0.82, "ionisation_energy_eV": [5.23, 5.35], "electron_affinity_eV": [3.99, 4.11], "ionisation_energy_hse06_eV": [5.36, 5.5], "electron_affinity_hse06_eV": [3.83, 3.97], "empty_surface_states_below_conduction_bottom_eV": 0.18, "mean_tensile_surface_stress_averaged_over_directions_N_per_m": 0.6, "outer_atoms_move_out_from_slab_middle_A": [{"In": -0.46, "As": 0.18}, {"Al": -0.47, "As": 0.3}]}, "ground_state": {"method": "r²SCAN+rVV10", "program": "dft", "energy_above_hull_meV_per_atom": 12, "magnetic_order": "none"}, "notes_on_the_results": {"notes": ["The remaining notes are on the crystal's structure and ground state.", "Another structure of this formula, one from Alexandria in space group I-42d, lies 12 meV per atom below the crystal."]}, "run_times": {"this_property": ["The learned potential PET-OMat, first guess at the structure, which DFT may not use (4 atoms): 10 s on 4 vCPUs (AMD EPYC).", "The learned potential PET-OMat, screening and relaxations of candidate slabs, 3 runs (at most 128 atoms): from 27 s (1 face) to 2.7 min (12 faces) on 16 vCPUs, summing to 3.8 min.", "r²SCAN+rVV10 single point, 5 runs (cell with vacuum): from 12 s (28 atoms, 12 k-points) to 30 s (40 atoms, 12 k-points) on 16 vCPUs (AMD EPYC), summing to 95 s.", "r²SCAN+rVV10 single point, 8 runs: from 5 s (4 atoms, 144 k-points) to 50 s (24 atoms, 16 k-points, cell with vacuum) on 4 vCPUs, summing to 2.9 min.", "r²SCAN+rVV10 relaxation in a fixed cell, 4 runs (cell with vacuum): from 11 s (16 atoms, 12 k-points, 5 steps) to 33 s (40 atoms, 6 k-points, 6 steps) on 16 vCPUs (AMD EPYC), summing to 84 s.", "r²SCAN+rVV10 relaxation in a fixed cell, 2 runs (cell with vacuum, 5 steps): 33 s (24 atoms, 9 k-points) and 45 s (28 atoms, 6 k-points) on 4 vCPUs (Intel Xeon).", "r²SCAN+rVV10 single point with band energies, 3 runs (cell with vacuum): from 33 s (32 atoms, 16 k-points, bands at 17 k-points) to 66 s (40 atoms, 12 k-points, bands at 22 k-points) on 16 vCPUs (AMD EPYC), summing to 2.4 min.", "r²SCAN+rVV10 single point with band energies, 2 runs (4 atoms, bands at 1 k-point): 6 s (64 k-points) and 7 s (245 k-points) on 4 vCPUs (AMD EPYC).", "HSE06 single point with band energies (4 atoms, 245 k-points, bands at 4 k-points): 21 s on 16 vCPUs (AMD EPYC).", "HSE06 single point, 3 runs (cell with vacuum): from 92 s (16 atoms, 9 k-points) to 13 min (28 atoms, 6 k-points) on 16 vCPUs (AMD EPYC), summing to 18 min.", "Together these used 7.6 vCPU-hours.", "These runs were for 3 cuts of its faces together."]}}